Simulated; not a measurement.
{"formula": "Na2NpPuS4", "space_group": "P2/m", "property": "phonon spectrum", "method": {"name": "harmonic phonons by finite displacements in r²SCAN", "program": "The DFT code for the forces and phonopy 4.13 for the interpolation, with our own scripts for the force constants and sums", "known_error": "Our tests against measurement had no spectrum whose electrons changed their state."}, "notes": ["Wavevectors q are in the reciprocal axes of the conventional cell.", "The vibrations are calculated without spin–orbit coupling, which can shift them with such heavy atoms.", "We haven't tested the vibrations of any compound of Np, Pu, Am or Cm against measurement.", "The remaining notes are on the crystal's structure and ground state.", "A partly filled 5f shell has several states in r²SCAN, and a calculation can end in one that is up to 0.1 eV per atom above the lowest, with another gap and another ranking of the magnetic orders.", "The ground state's moments on neptunium and plutonium are the spins alone, without the orbital moments that spin–orbit coupling brings. The real moments on neptunium and plutonium, and their order, may be quite different, or they may vanish.", "r²SCAN puts the filled 5f levels of neptunium and plutonium too high and the empty ones too low, so the real gap may be much wider than r²SCAN's.", "The ground state's two gaps alone don't show whether spin–orbit coupling has inverted the bands.", "With spin–orbit coupling a gap in r²SCAN is usually too narrow, unless the bands are inverted, so it needn't be nearer the real one than the gap without.", "r²SCAN can choose the wrong magnetic order, or give one to a crystal that really has none."], "caution": "Some of these results are doubtful; see the notes after them.", "values": {"has_imaginary_modes": null, "highest_frequency_cm-1": null, "mean_frequency_cm-1": null, "zero_point_energy_meV_per_atom": null, "vibrational_entropy_J_per_K_mol_atoms": null, "isochoric_heat_capacity_J_per_K_mol_atoms": null}, "structure": {"cell": {"a": 7.068, "b": 4.11, "c": 7.007, "beta": 109.7}, "sites": [["Na", "1a", 0, 0, 0], ["Na", "1e", 0.5, 0.5, 0], ["Np", "1f", 0, 0.5, 0.5], ["Pu", "1g", 0.5, 0, 0.5], ["S", "2m", 0.2445, 0, 0.7322], ["S", "2n", 0.2564, 0.5, 0.2683]], "relaxed_in": "r²SCAN", "starting_structure": "a calculated one from the Alexandria database"}, "ground_state": {"method": "r²SCAN", "program": "dft", "energy_above_hull_meV_per_atom": 0, "magnetic_order": "ferromagnetic", "kind_of_order_is_decided_in_this_method": false}, "notes_on_the_results": {"notes": ["The spectrum isn't settled, since shifts of the atoms by about 0.003 Å changed the energy or the moments by more than harmonic forces allow.", "So the following numbers, which the forces give all the same, don't count as values. They may be far off, and show neither that the crystal is stable nor that it would distort. They were found by frozen waves at 8 distinct wavevectors, interpolated by phonopy from a superlattice that is at least 8 Å across. The lowest mode is 327i cm⁻¹ at q = (0, 0, 1/2).", "At Γ the optical modes are at 58, 68, 101, 112, 114, 121, 152, 164, 173, 175, 183, 194, 203, 203, 204, 209, 210, 216, 233, 254 and 257 cm⁻¹. The whole spectrum's top is 323 cm⁻¹.", "On the zone's boundary, where a wave doubles the cell, the lowest mode at each point is 327i cm⁻¹ at q = (0, 0, 1/2), 222i cm⁻¹ at q = (1/2, 1/2, 0), 217i cm⁻¹ at q = (1/2, 1/2, 1/2), 15 cm⁻¹ at q = (0, 1/2, 0), 27 cm⁻¹ at q = (0, 1/2, 1/2), 45 cm⁻¹ at q = (1/2, 0, 1/2) and 48 cm⁻¹ at q = (1/2, 0, 0).", "With every imaginary mode, which is 3.2% of all, taken as a real one of the same size, the sums over the zone give a mean frequency of 160 cm⁻¹, a zero-point energy of 29.8 meV per atom, and at 298 K an entropy of 35.1 and a heat capacity of 23.6 J/(K·mol of atoms).", "The remaining notes are on the crystal's structure and ground state.", "The magnetic order is undecided, since the lowest states are too close to rank with confidence."]}, "run_times": {"this_property": ["r²SCAN single point, 41 runs (spin-polarised): from 2.8 min (8 atoms, 432 k-points) to 27 min (16 atoms, 6×6×6 k-mesh) on 16 vCPUs, summing to 6.9 h.", "r²SCAN single point, 37 runs (16 atoms, spin-polarised): from 9.3 min (216 k-points) to 64 min (6×6×6 k-mesh) on 32 vCPUs, summing to 16 h.", "r²SCAN single point, with its SCF unconverged, 20 runs (16 atoms, spin-polarised): from 7.2 min to 3.1 h (both of those: 216 k-points) on 16 vCPUs, summing to 18 h.", "phonopy, phonon spectrum and thermal properties from given force constants (8 atoms): 2 s on 4 vCPUs (AMD EPYC).", "Together these used 922 vCPU-hours."]}}